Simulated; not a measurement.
{"formula": "Sr2SnS4", "space_group": "Ama2", "property": "point defect", "of": {"defect": "S vacancy", "site": ["S", "4b", 0.25, 0.0701, 0.8145]}, "method": {"name": "r²SCAN+rVV10 supercell at one k-point, searched from several starting structures in PBEsol, corrected for its size, and set against HSE06's band edges", "program": "VASP 6.6.1, with our DFT code for the band edges and the permittivity, and pydefect 0.10.1 for the correction", "known_error": "Seven anion vacancies' levels were 0.6 eV from measured ones on average; formation energies were 0.5 eV off for Schottky and Frenkel pairs, nearly all in halides, and a like calculation of neutral oxygen vacancies was 0.8 eV off."}, "notes": ["Charges from +2 to −2 were calculated, in a supercell of 56 atoms whose images lie 12.3 Å apart. There, at one mean-value k-point, away from Γ, VASP relaxed 14 defect structures with PBEsol, and then, with r²SCAN+rVV10, the best at each charge that the defect held. A relaxation stops, often at its first step in the second functional, once it is predicted to gain under 4 meV more in the first or 8 meV in the second, and that gain is counted. One that runs out of steps may have up to 50 meV left. The size correction (after Kumagai and Oba) uses a static permittivity of 10.5 to 11.2 by axis. Of three sites it is on the one that is lowest at a charge of +2, by 0.11 and 0.71 eV in PBEsol. Its other charges were started only there, and on another site its levels may differ.", "The remaining notes are on the crystal's structure and ground state.", "The gap in r²SCAN+rVV10 is typically 20 to 30% too narrow, by our tests."], "caution": "Some of these results are doubtful; see the notes after them.", "values": {"host_band_gap_eV": 3.61, "stable_charges": [2, 0], "further_charges_may_be_stable": true, "transition_levels": [{"charges": "+2/0", "above_valence_band_eV": 1.25, "below_conduction_band_eV": 2.36}], "formation_energy_with_fermi_level_at_valence_band_top_eV": {"+2": -1.26, "+1": 0.12, "0": 1.24}, "formation_energy_with_fermi_level_in_mid_gap_eV": 1.24, "growth_for_these_energies": {"favours_the_defect": "most", "chemical_potentials_from_elements_at_0_K_eV": {"S": -0.65}, "in_equilibrium_with": ["the phases into which the crystal would decompose, in its place", "solid SrSnS₃ from the Materials Project", "solid SrSnS₂ (structure by analogy)"]}, "opposite_growth": {"chemical_potentials_from_elements_at_0_K_eV": {"S": -0.29}, "in_equilibrium_with": ["the phases into which the crystal would decompose, in its place", "solid SrS from the Materials Project", "solid SrSnS₃ from the Materials Project", "solid Sr₂SnS₅ (structure by analogy)"], "adds_to_formation_energy_eV": 0.36}, "capture_of_a_carrier": {"charge_before": 2, "captures": "electron", "zero_phonon_line_eV": 2.23, "relaxation_energy_eV": 1.05, "mean_phonon_energy_meV": 19, "huang_rhys_factor": null, "classical_barrier_to_nonradiative_capture_eV": 0.33, "emission_peak_if_radiative_eV": 1.18, "emission_width_at_300_K_eV": 0.56}}, "structure": {"cell": {"a": 9.981, "b": 10.312, "c": 7.269}, "sites": [["Sr", "4a", 0, 0, 0], ["Sr", "4b", 0.25, 0.1912, 0.4607], ["Sn", "4b", 0.25, 0.2773, 0.9725], ["S", "4b", 0.25, 0.0701, 0.8145], ["S", "4b", 0.25, 0.4396, 0.7378], ["S", "8c", 0.0546, 0.2742, 0.1646]], "relaxed_in": "r²SCAN+rVV10", "starting_structure": "a measured one from the Crystallography Open Database"}, "ground_state": {"method": "r²SCAN+rVV10", "program": "our DFT code", "energy_above_hull_meV_per_atom": 20, "magnetic_order": "none"}, "notes_on_the_results": {"notes": ["Aligned by the mean electrostatic potential, HSE06's valence-band top lies 0.39 eV below r²SCAN+rVV10's, and its conduction-band bottom 0.17 eV above r²SCAN+rVV10's, whose gap is 3.05 eV with the supercell's settings. These values leave out spin–orbit coupling, which narrows the ground state's gap by 0.02 eV. Unless it is said below, a deep level stays put while those edges move, so its depth changes by that edge's shift.", "The level (+2/0) takes more than one electron at once (negative U), and there the charge +1 lies 0.13 eV higher.", "At a charge of +2, one Sn atom nearby moves 1.2 Å away from the site, and then has 4 S at 2.35 to 2.62 Å. At a charge of 0, its nearest Sn (at first 2.43 Å away) moves about 0.4 Å inwards, and its 3 nearest Sr (at first 2.86 to 2.93 Å away) move by under 0.05 Å on average. At a charge of −2, its nearest Sn (at first 2.43 Å away) moves about 0.45 Å inwards, and its 3 nearest Sr (at first 2.86 to 2.93 Å away) move about 0.05 Å inwards.", "These energies put the crystal 20 meV per atom above its competing phases of other formulas, which is within the functional's error, so it is taken as level with them, which narrows the chemical potentials' range or fixes them.", "At a charge of +2 the defect can capture an electron from the conduction-band bottom, which frees 2.23 eV. The atoms then move, by 15.2 amu^½ Å in mass-weighted distance, and give 1.05 eV to phonons, so the emission peaks at 1.18 eV. Of that relaxation, 0.18 eV is the correction for the cell's size, mostly for the ions' polarisation beyond it. The motion and its forces are only those within the cell. By the forces that set off that motion, the phonons' mean energy is 19 meV, and so the Huang–Rhys factor is 55. That makes the band 0.33 eV wide at half its height in the cold, and 0.56 eV at 300 K. The two states' parabolas cross 0.33 eV up, which is the classical barrier to capture without light. Any error in HSE06's gap passes into these energies. This capture is at the level (+2/+1), 1.38 eV above the valence-band top and 2.23 eV below the conduction-band bottom. That isn't among the levels above, since the state at a charge of +1 misses being stable by 0.13 eV where it comes nearest. In that state, with one unpaired electron and 70% of the atoms' spin on one Sn and two S, its nearest Sn (at first 2.43 Å away) moves about 0.05 Å inwards, and its 3 nearest Sr (at first 2.86 to 2.93 Å away) move about 0.05 Å outwards. Stiff modes rule the phonons' mean energy, and far softer ones the atoms' motion, so that Huang–Rhys factor can't be trusted. The electron is taken from its band's edge, though by this method it first traps itself in this crystal, by 0.57 eV, which would lower the zero-phonon line by as much. In our tests in GaN, this method's emission peaks were 0.15 to 0.9 eV too low.", "At a charge of −2, but for the move of the conduction-band bottom to HSE06's, electrons are bound hardly more deeply than in the perfect crystal, if at all, and may lie on the host. So that charge isn't counted. Whether a charge more negative than 0 is stable isn't known, since that turns on an energy that this method can't give.", "These numbers aren't settled, and are only for information. With the Fermi level at the valence-band top, the formation energy came out at 4.28 eV at a charge of −1 and 7.01 eV at −2. Counted from the valence-band top, the runs put the level (0/−2) at 2.89 eV.", "With the Fermi level less than 0.63 eV above the valence-band top its energy is below zero, so it would form until it had pushed the Fermi level back.", "Only the nearest neighbours are listed, so longer bonds may be left out. HSE06 often makes so wide a gap too narrow, by a few tenths of an eV or, in the widest, by over 2 eV, so levels may lie further from one edge or both than is given, and one just inside the true gap may be missed. The edges' error also passes into the formation energies of charged states, and of those with a shallow or localised carrier."]}, "run_times": {"this_property": ["Our DFT code, r²SCAN single point, 2 runs (14 atoms): 14 s (32 k-points) and 26 s (108 k-points) on 4 vCPUs (AMD EPYC).", "Our DFT code, r²SCAN single point with band energies (14 atoms, 32 k-points, bands at 55 k-points): 16 s on 16 vCPUs (AMD EPYC).", "Our DFT code, r²SCAN single point with band energies (14 atoms, 32 k-points, bands at 15 k-points): 21 s on 4 vCPUs (AMD EPYC).", "Our DFT code, HSE06 single point with band energies (14 atoms, 18 k-points, bands at 2 k-points): 54 s on 16 vCPUs (AMD EPYC).", "Our DFT code, r²SCAN single point with band energies (14 atoms, 63 k-points, bands at 4 k-points): 15 s on 4 vCPUs (AMD EPYC).", "Our DFT code, r²SCAN DFPT Γ-point phonons, permittivity and Born charges with their ground state (14 atoms, 32 k-points, further k-points of its own for the field's response): 35 s on 16 vCPUs (AMD EPYC).", "pydefect, finite-size charge corrections, 17 runs: 1 to 3 s each on 4 vCPUs, summing to 41 s.", "Its runs, timed or not, include those on the perfect crystal, and any on an element, but not those behind its hull of competing phases."]}}